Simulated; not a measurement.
{"formula": "Ba6Ti2Nb10Si8O51", "space_group": "P1", "property": "electric field gradients and quadrupole couplings", "method": {"name": "r²SCAN", "program": "dft", "known_error": "In our tests on 74 crystals, 83 quadrupole couplings of various elements lay typically 10% from the measured ones, and within 25% four times in five, though small ones can be far off."}, "notes": ["The gradients are for atoms at rest. Vzz is the tensor's principal value of largest size. A coupling is the size of eQVzz/h, for the isotope's tabulated quadrupole moment Q (Stone, IAEA, INDC(NDS)-0833, 2021). A site's number counts its element's sites in the structure's order.", "The remaining notes are on the crystal's structure and ground state.", "In a wide-gap oxide of Ti, V, Nb, Ta, Mo or W, the gap in r²SCAN is typically 0 to 15% below the measured edge of absorption, by our tests."], "caution": "Some of these results are doubtful; see the notes after them.", "values": {"sites": {"Ba1": {"Vzz_1e21_V_per_m2": -1.58, "asymmetry": 0.91, "isotope": "137Ba", "quadrupole_coupling_size_MHz": 9.04, "highest_NQR_line_MHz": 5.1}, "Ba2": {"Vzz_1e21_V_per_m2": 2.34, "asymmetry": 0.88, "isotope": "137Ba", "quadrupole_coupling_size_MHz": 13.3, "highest_NQR_line_MHz": 7.5}, "Ba3": {"Vzz_1e21_V_per_m2": 2.43, "asymmetry": 0.77, "isotope": "137Ba", "quadrupole_coupling_size_MHz": 13.9, "highest_NQR_line_MHz": 7.58}, "Ba4": {"Vzz_1e21_V_per_m2": 2.6, "asymmetry": 0.13, "isotope": "137Ba", "quadrupole_coupling_size_MHz": 14.8, "highest_NQR_line_MHz": 7.44}, "Ba5": {"Vzz_1e21_V_per_m2": 2.44, "asymmetry": 0.41, "isotope": "137Ba", "quadrupole_coupling_size_MHz": 13.9, "highest_NQR_line_MHz": 7.15}, "Ba6": {"Vzz_1e21_V_per_m2": 3.55, "asymmetry": 0.29, "isotope": "137Ba", "quadrupole_coupling_size_MHz": 20.3, "highest_NQR_line_MHz": 10.3}, "Ti1": {"Vzz_1e21_V_per_m2": 4.54, "asymmetry": 0.2, "isotope": "49Ti", "quadrupole_coupling_size_MHz": 27.1, "highest_NQR_line_MHz": 5.79}, "Ti2": {"Vzz_1e21_V_per_m2": 4.31, "asymmetry": 0.16, "isotope": "49Ti", "quadrupole_coupling_size_MHz": 25.7, "highest_NQR_line_MHz": 5.5}, "Nb1": {"Vzz_1e21_V_per_m2": 1.35, "asymmetry": 0.96, "Vzz_axis": "at 61° to its shortest bond (to O)", "isotope": "93Nb", "quadrupole_coupling_size_MHz": 10.4, "highest_NQR_line_MHz": 1.6}, "Nb2": {"Vzz_1e21_V_per_m2": 1.81, "asymmetry": 0.99, "isotope": "93Nb", "quadrupole_coupling_size_MHz": 14.0, "highest_NQR_line_MHz": 2.13}, "Nb3": {"Vzz_1e21_V_per_m2": -5.02, "asymmetry": 0.52, "Vzz_axis": "at 31° to its shortest bond (to O)", "isotope": "93Nb", "quadrupole_coupling_size_MHz": 38.8, "highest_NQR_line_MHz": 6.33}, "Nb4": {"Vzz_1e21_V_per_m2": -5.1, "asymmetry": 0.08, "Vzz_axis": "towards a neighbouring O", "isotope": "93Nb", "quadrupole_coupling_size_MHz": 39.5, "highest_NQR_line_MHz": 6.57}, "Nb5": {"Vzz_1e21_V_per_m2": -3.03, "asymmetry": 0.39, "Vzz_axis": "at 19° to its shortest bond (to O)", "isotope": "93Nb", "quadrupole_coupling_size_MHz": 23.4, "highest_NQR_line_MHz": 3.86}, "Nb6": {"Vzz_1e21_V_per_m2": -3.24, "asymmetry": 0.35, "Vzz_axis": "at 29° to its shortest bond (to O)", "isotope": "93Nb", "quadrupole_coupling_size_MHz": 25.1, "highest_NQR_line_MHz": 4.14}, "Nb7": {"Vzz_1e21_V_per_m2": -4.66, "asymmetry": 0.56, "Vzz_axis": "towards a neighbouring O", "isotope": "93Nb", "quadrupole_coupling_size_MHz": 36.1, "highest_NQR_line_MHz": 5.85}, "Nb8": {"Vzz_1e21_V_per_m2": -5.3, "asymmetry": 0.21, "Vzz_axis": "at 30° to its shortest bond (to O)", "isotope": "93Nb", "quadrupole_coupling_size_MHz": 41.0, "highest_NQR_line_MHz": 6.81}, "Nb9": {"Vzz_1e21_V_per_m2": 2.29, "asymmetry": 0.91, "Vzz_axis": "at 79° to its shortest bond (to O)", "isotope": "93Nb", "quadrupole_coupling_size_MHz": 17.7, "highest_NQR_line_MHz": 2.74}, "Nb10": {"Vzz_1e21_V_per_m2": -3.31, "asymmetry": 0.23, "Vzz_axis": "towards a neighbouring O", "isotope": "93Nb", "quadrupole_coupling_size_MHz": 25.6, "highest_NQR_line_MHz": 4.26}, "Si1": {"Vzz_1e21_V_per_m2": -0.39, "asymmetry": 0.7}, "Si2": {"Vzz_1e21_V_per_m2": -0.41, "asymmetry": 0.94}, "Si3": {"Vzz_1e21_V_per_m2": -0.63, "asymmetry": 0.25}, "Si4": {"Vzz_1e21_V_per_m2": -0.81, "asymmetry": 0.3}, "Si5": {"Vzz_1e21_V_per_m2": -0.5, "asymmetry": 0.72}, "Si6": {"Vzz_1e21_V_per_m2": -0.72, "asymmetry": 0.74}, "Si7": {"Vzz_1e21_V_per_m2": 0.39, "asymmetry": 0.69}, "Si8": {"Vzz_1e21_V_per_m2": 0.34, "asymmetry": 0.48}, "O1": {"Vzz_1e21_V_per_m2": 1.9, "asymmetry": 0.05, "isotope": "17O", "quadrupole_coupling_size_MHz": 1.18, "highest_NQR_line_MHz": 0.353}, "O2": {"Vzz_1e21_V_per_m2": -1.42, "asymmetry": 0.94, "isotope": "17O", "quadrupole_coupling_size_MHz": 0.881, "highest_NQR_line_MHz": 0.235}, "O3": {"Vzz_1e21_V_per_m2": -1.48, "asymmetry": 0.72, "isotope": "17O", "quadrupole_coupling_size_MHz": 0.914, "highest_NQR_line_MHz": 0.253}, "O4": {"Vzz_1e21_V_per_m2": -1.33, "asymmetry": 0.74, "isotope": "17O", "quadrupole_coupling_size_MHz": 0.825, "highest_NQR_line_MHz": 0.228}, "O5": {"Vzz_1e21_V_per_m2": 1.92, "asymmetry": 0.77, "isotope": "17O", "quadrupole_coupling_size_MHz": 1.19, "highest_NQR_line_MHz": 0.328}, "O6": {"Vzz_1e21_V_per_m2": 2.24, "asymmetry": 0.38, "isotope": "17O", "quadrupole_coupling_size_MHz": 1.39, "highest_NQR_line_MHz": 0.406}, "O7": {"Vzz_1e21_V_per_m2": 5.71, "asymmetry": 0.36, "isotope": "17O", "quadrupole_coupling_size_MHz": 3.54, "highest_NQR_line_MHz": 1.04}, "O8": {"Vzz_1e21_V_per_m2": 5.83, "asymmetry": 0.31, "isotope": "17O", "quadrupole_coupling_size_MHz": 3.61, "highest_NQR_line_MHz": 1.06}, "O9": {"Vzz_1e21_V_per_m2": -1.73, "asymmetry": 0.8, "isotope": "17O", "quadrupole_coupling_size_MHz": 1.07, "highest_NQR_line_MHz": 0.293}, "O10": {"Vzz_1e21_V_per_m2": -1.26, "asymmetry": 0.58, "isotope": "17O", "quadrupole_coupling_size_MHz": 0.78, "highest_NQR_line_MHz": 0.221}, "O11": {"Vzz_1e21_V_per_m2": 4.98, "asymmetry": 0.07, "isotope": "17O", "quadrupole_coupling_size_MHz": 3.08, "highest_NQR_line_MHz": 0.924}, "O12": {"Vzz_1e21_V_per_m2": 5.07, "asymmetry": 0.13, "isotope": "17O", "quadrupole_coupling_size_MHz": 3.14, "highest_NQR_line_MHz": 0.938}, "O13": {"Vzz_1e21_V_per_m2": -0.87, "asymmetry": 0.75, "isotope": "17O", "quadrupole_coupling_size_MHz": 0.537, "highest_NQR_line_MHz": 0.148}, "O14": {"Vzz_1e21_V_per_m2": -1.75, "asymmetry": 0.23, "isotope": "17O", "quadrupole_coupling_size_MHz": 1.09, "highest_NQR_line_MHz": 0.322}, "O15": {"Vzz_1e21_V_per_m2": -0.8, "asymmetry": 0.86, "isotope": "17O", "quadrupole_coupling_size_MHz": 0.494, "highest_NQR_line_MHz": 0.134}, "O16": {"Vzz_1e21_V_per_m2": -0.97, "asymmetry": 0.53, "isotope": "17O", "quadrupole_coupling_size_MHz": 0.6, "highest_NQR_line_MHz": 0.172}, "O17": {"Vzz_1e21_V_per_m2": 5.43, "asymmetry": 0.11, "isotope": "17O", "quadrupole_coupling_size_MHz": 3.36, "highest_NQR_line_MHz": 1.01}, "O18": {"Vzz_1e21_V_per_m2": 5.14, "asymmetry": 0.1, "isotope": "17O", "quadrupole_coupling_size_MHz": 3.18, "highest_NQR_line_MHz": 0.953}, "O19": {"Vzz_1e21_V_per_m2": 5.58, "asymmetry": 0.15, "isotope": "17O", "quadrupole_coupling_size_MHz": 3.45, "highest_NQR_line_MHz": 1.03}, "O20": {"Vzz_1e21_V_per_m2": 5.3, "asymmetry": 0.15, "isotope": "17O", "quadrupole_coupling_size_MHz": 3.28, "highest_NQR_line_MHz": 0.979}, "O21": {"Vzz_1e21_V_per_m2": 9.85, "asymmetry": 0.01, "isotope": "17O", "quadrupole_coupling_size_MHz": 6.1, "highest_NQR_line_MHz": 1.83}, "O22": {"Vzz_1e21_V_per_m2": 9.83, "asymmetry": 0.01, "isotope": "17O", "quadrupole_coupling_size_MHz": 6.09, "highest_NQR_line_MHz": 1.83}, "O23": {"Vzz_1e21_V_per_m2": 5.34, "asymmetry": 0.15, "isotope": "17O", "quadrupole_coupling_size_MHz": 3.3, "highest_NQR_line_MHz": 0.987}, "O24": {"Vzz_1e21_V_per_m2": 5.1, "asymmetry": 0.12, "isotope": "17O", "quadrupole_coupling_size_MHz": 3.16, "highest_NQR_line_MHz": 0.945}, "O25": {"Vzz_1e21_V_per_m2": 5.49, "asymmetry": 0.21, "isotope": "17O", "quadrupole_coupling_size_MHz": 3.4, "highest_NQR_line_MHz": 1.01}, "O26": {"Vzz_1e21_V_per_m2": 5.2, "asymmetry": 0.25, "isotope": "17O", "quadrupole_coupling_size_MHz": 3.22, "highest_NQR_line_MHz": 0.954}, "O27": {"Vzz_1e21_V_per_m2": 5.26, "asymmetry": 0.13, "isotope": "17O", "quadrupole_coupling_size_MHz": 3.25, "highest_NQR_line_MHz": 0.973}, "O28": {"Vzz_1e21_V_per_m2": 5.51, "asymmetry": 0.14, "isotope": "17O", "quadrupole_coupling_size_MHz": 3.41, "highest_NQR_line_MHz": 1.02}, "O29": {"Vzz_1e21_V_per_m2": 5.05, "asymmetry": 0.26, "isotope": "17O", "quadrupole_coupling_size_MHz": 3.13, "highest_NQR_line_MHz": 0.925}, "O30": {"Vzz_1e21_V_per_m2": 5.31, "asymmetry": 0.23, "isotope": "17O", "quadrupole_coupling_size_MHz": 3.28, "highest_NQR_line_MHz": 0.975}, "O31": {"Vzz_1e21_V_per_m2": 9.86, "asymmetry": 0.01, "isotope": "17O", "quadrupole_coupling_size_MHz": 6.1, "highest_NQR_line_MHz": 1.83}, "O32": {"Vzz_1e21_V_per_m2": 9.85, "asymmetry": 0.01, "isotope": "17O", "quadrupole_coupling_size_MHz": 6.1, "highest_NQR_line_MHz": 1.83}, "O33": {"Vzz_1e21_V_per_m2": 5.55, "asymmetry": 0.09, "isotope": "17O", "quadrupole_coupling_size_MHz": 3.44, "highest_NQR_line_MHz": 1.03}, "O34": {"Vzz_1e21_V_per_m2": 5.25, "asymmetry": 0.08, "isotope": "17O", "quadrupole_coupling_size_MHz": 3.25, "highest_NQR_line_MHz": 0.974}, "O35": {"Vzz_1e21_V_per_m2": 5.47, "asymmetry": 0.17, "isotope": "17O", "quadrupole_coupling_size_MHz": 3.39, "highest_NQR_line_MHz": 1.01}, "O36": {"Vzz_1e21_V_per_m2": 5.19, "asymmetry": 0.16, "isotope": "17O", "quadrupole_coupling_size_MHz": 3.21, "highest_NQR_line_MHz": 0.959}, "O37": {"Vzz_1e21_V_per_m2": -0.95, "asymmetry": 0.58, "isotope": "17O", "quadrupole_coupling_size_MHz": 0.588, "highest_NQR_line_MHz": 0.167}, "O38": {"Vzz_1e21_V_per_m2": -0.83, "asymmetry": 0.79, "isotope": "17O", "quadrupole_coupling_size_MHz": 0.515, "highest_NQR_line_MHz": 0.141}, "O39": {"Vzz_1e21_V_per_m2": -1.71, "asymmetry": 0.14, "isotope": "17O", "quadrupole_coupling_size_MHz": 1.06, "highest_NQR_line_MHz": 0.317}, "O40": {"Vzz_1e21_V_per_m2": -0.79, "asymmetry": 0.6, "isotope": "17O", "quadrupole_coupling_size_MHz": 0.49, "highest_NQR_line_MHz": 0.138}, "O41": {"Vzz_1e21_V_per_m2": 5.09, "asymmetry": 0.11, "isotope": "17O", "quadrupole_coupling_size_MHz": 3.15, "highest_NQR_line_MHz": 0.943}, "O42": {"Vzz_1e21_V_per_m2": 5.01, "asymmetry": 0.04, "isotope": "17O", "quadrupole_coupling_size_MHz": 3.1, "highest_NQR_line_MHz": 0.93}, "O43": {"Vzz_1e21_V_per_m2": -1.57, "asymmetry": 1.0, "isotope": "17O", "quadrupole_coupling_size_MHz": 0.974, "highest_NQR_line_MHz": 0.258}, "O44": {"Vzz_1e21_V_per_m2": -1.11, "asymmetry": 0.84, "isotope": "17O", "quadrupole_coupling_size_MHz": 0.69, "highest_NQR_line_MHz": 0.187}, "O45": {"Vzz_1e21_V_per_m2": 5.83, "asymmetry": 0.31, "isotope": "17O", "quadrupole_coupling_size_MHz": 3.61, "highest_NQR_line_MHz": 1.06}, "O46": {"Vzz_1e21_V_per_m2": 5.71, "asymmetry": 0.35, "isotope": "17O", "quadrupole_coupling_size_MHz": 3.54, "highest_NQR_line_MHz": 1.04}, "O47": {"Vzz_1e21_V_per_m2": 2.28, "asymmetry": 0.31, "isotope": "17O", "quadrupole_coupling_size_MHz": 1.41, "highest_NQR_line_MHz": 0.416}, "O48": {"Vzz_1e21_V_per_m2": 1.98, "asymmetry": 0.67, "isotope": "17O", "quadrupole_coupling_size_MHz": 1.23, "highest_NQR_line_MHz": 0.343}, "O49": {"Vzz_1e21_V_per_m2": 1.89, "asymmetry": 0.04, "isotope": "17O", "quadrupole_coupling_size_MHz": 1.17, "highest_NQR_line_MHz": 0.351}, "O50": {"Vzz_1e21_V_per_m2": 2.03, "asymmetry": 0.58, "isotope": "17O", "quadrupole_coupling_size_MHz": 1.26, "highest_NQR_line_MHz": 0.356}, "O51": {"Vzz_1e21_V_per_m2": 1.95, "asymmetry": 0.88, "isotope": "17O", "quadrupole_coupling_size_MHz": 1.21, "highest_NQR_line_MHz": 0.325}}}, "structure": {"cell": {"a": 8.98, "b": 11.924, "c": 11.933, "alpha": 82.59, "beta": 67.96, "gamma": 67.97}, "sites": [["Ba", "1a", 0, 0, 0], ["Ba", "1a", 0.0003, 0.5022, 0.5029], ["Ba", "1a", 0.4038, 0.1971, 0.1958], ["Ba", "1a", 0.4102, 0.6965, 0.6962], ["Ba", "1a", 0.5889, 0.4032, 0.4017], ["Ba", "1a", 0.5956, 0.8981, 0.8978], ["Ti", "1a", 0.0006, 0.6762, 0.964], ["Ti", "1a", 0.0006, 0.9699, 0.6737], ["Nb", "1a", -0.0006, 0.4421, 0.1917], ["Nb", "1a", 0.2345, 0.7048, 0.4655], ["Nb", "1a", 0.238, 0.4475, 0.7188], ["Nb", "1a", 0.238, 0.1998, 0.9581], ["Nb", "1a", 0.2416, 0.9404, 0.213], ["Nb", "1a", 0.7577, 0.061, 0.3337], ["Nb", "1a", 0.7609, 0.3187, 0.0774], ["Nb", "1a", 0.7627, 0.5662, 0.8374], ["Nb", "1a", 0.7664, 0.8219, 0.5822], ["Nb", "1a", 0.9994, 0.195, 0.4363], ["Si", "1a", 0.3254, 0.012, 0.7151], ["Si", "1a", 0.3253, 0.7188, 0.0083], ["Si", "1a", 0.3301, 0.2181, 0.5129], ["Si", "1a", 0.3292, 0.5171, 0.2152], ["Si", "1a", 0.6703, 0.3839, 0.6781], ["Si", "1a", 0.6707, 0.682, 0.3806], ["Si", "1a", 0.6751, 0.8803, 0.1704], ["Si", "1a", 0.6753, 0.1741, 0.8766], ["O", "1a", -0.0001, 0.5851, 0.0894], ["O", "1a", 0.0004, 0.7436, 0.4754], ["O", "1a", -0.0001, 0.2436, 0.9759], ["O", "1a", 0.0023, 0.3112, 0.3078], ["O", "1a", 0.169, 0.8291, 0.5785], ["O", "1a", 0.1698, 0.5793, 0.8255], ["O", "1a", 0.1748, 0.9562, 0.7428], ["O", "1a", 0.1755, 0.7461, 0.9519], ["O", "1a", 0.1813, 0.0683, 0.3265], ["O", "1a", 0.1817, 0.3315, 0.0663], ["O", "1a", 0.1783, 0.462, 0.245], ["O", "1a", 0.1809, 0.2476, 0.4564], ["O", "1a", 0.2323, 0.0863, 0.0806], ["O", "1a", 0.234, 0.582, 0.5783], ["O", "1a", 0.2752, 0.3159, 0.8151], ["O", "1a", 0.2746, 0.8138, 0.3131], ["O", "1a", 0.2977, 0.8472, 0.0619], ["O", "1a", 0.298, 0.0656, 0.8426], ["O", "1a", 0.3075, 0.344, 0.5662], ["O", "1a", 0.3087, 0.5682, 0.3408], ["O", "1a", 0.3215, 0.617, 0.1107], ["O", "1a", 0.3229, 0.1133, 0.612], ["O", "1a", 0.4883, 0.4393, 0.6561], ["O", "1a", 0.489, 0.6603, 0.4347], ["O", "1a", 0.4927, 0.9326, 0.1487], ["O", "1a", 0.4948, 0.1507, 0.929], ["O", "1a", 0.5081, 0.9008, 0.68], ["O", "1a", 0.5092, 0.683, 0.8973], ["O", "1a", 0.5078, 0.4013, 0.1756], ["O", "1a", 0.5104, 0.1794, 0.3974], ["O", "1a", 0.6783, 0.2746, 0.7728], ["O", "1a", 0.6794, 0.7769, 0.2712], ["O", "1a", 0.698, 0.4971, 0.7182], ["O", "1a", 0.6973, 0.721, 0.4941], ["O", "1a", 0.6982, 0.996, 0.2117], ["O", "1a", 0.6979, 0.2153, 0.9919], ["O", "1a", 0.7244, 0.9512, 0.4508], ["O", "1a", 0.7255, 0.4532, 0.952], ["O", "1a", 0.7678, 0.7001, 0.6962], ["O", "1a", 0.7668, 0.2009, 0.1954], ["O", "1a", 0.8173, 0.3379, 0.5461], ["O", "1a", 0.8179, 0.55, 0.3346], ["O", "1a", 0.8206, 0.1585, 0.4158], ["O", "1a", 0.8198, 0.4208, 0.1569], ["O", "1a", 0.8264, 0.8338, 0.0393], ["O", "1a", 0.8282, 0.0435, 0.83], ["O", "1a", 0.8289, 0.6643, 0.9114], ["O", "1a", 0.8293, 0.9156, 0.6624], ["O", "1a", 1.0008, 0.0939, 0.5804], ["O", "1a", 1.0004, 0.4792, 0.7406], ["O", "1a", 0.9998, 0.9796, 0.2407]], "relaxed_in": "r²SCAN", "starting_structure": "a calculated one from the Materials Project"}, "ground_state": {"method": "r²SCAN", "program": "dft", "energy_above_hull_meV_per_atom": 4, "magnetic_order": "none"}, "notes_on_the_results": {"notes": ["By Löwdin's projections, Nb3's d orbitals hold 2.98 electrons, and dxy + dx²−y² − (dxz + dyz)/2 − dz² is −0.10, with z along the axis of Vzz; Nb4's d orbitals hold 2.98 electrons, and dxy + dx²−y² − (dxz + dyz)/2 − dz² is −0.08, with z along the axis of Vzz; Nb8's d orbitals hold 2.98 electrons, and dxy + dx²−y² − (dxz + dyz)/2 − dz² is −0.10, with z along the axis of Vzz. These counts move charge from anions to cations, so they compare only between sites with like neighbours, and to about 0.03 electron. A positive imbalance makes Vzz more positive, but uneven p orbitals, which aren't counted, often outweigh it.", "Where the asymmetry is near 1, Vzz's sign and axis say little."]}, "run_times": {"this_property": ["r²SCAN single point with electric field gradients (77 atoms, 60 k-points): 3.8 min on 16 vCPUs (Intel Xeon).", "r²SCAN single point (77 atoms, 60 k-points): 3.5 min on 16 vCPUs (AMD EPYC).", "Together these used 1.9 vCPU-hours."]}}